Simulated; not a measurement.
{"formula": "C28H24N2O4S4", "space_group": "P-1", "property": "effective masses", "method": {"name": "r²SCAN+rVV10 without spin–orbit coupling or phonons, as the bare bands' conductivity masses, averaged over each edge's carriers at 300 K", "program": "The DFT code and BoltzTraP2 26.3.1"}, "notes": ["A carrier's mass is the harmonic mean over directions.", "The distance to the next band is the least at one k-point, among the states within 0.1 eV of the edge.", "A density-of-states mass gives the effective density of states at 300 K, and can lie under the conductivity mass where a band isn't parabolic.", "Values are capped at 50 mₑ. A heavier mass is only rough, and the interpolation's noise can make it far too light.", "Coordinates of k are in the reciprocal axes of the conventional cell."], "caution": "Some of these results are doubtful; see the notes after them.", "structure": {"cell": {"a": 4.697, "b": 11.044, "c": 12.534, "alpha": 72.19, "beta": 85.22, "gamma": 87.68}, "sites": [["C", "2i", 0.0111, 0.3776, 0.4249], ["C", "2i", 0.0487, 0.1821, 0.5935], ["C", "2i", 0.0714, 0.7366, 0.9275], ["C", "2i", 0.1308, 0.1742, 0.1332], ["C", "2i", 0.1718, 0.4812, 0.3333], ["C", "2i", 0.1969, 0.7364, 0.0237], ["C", "2i", 0.2107, 0.2867, 0.5031], ["C", "2i", 0.266, 0.1755, 0.2273], ["C", "2i", 0.3454, 0.9801, 0.651], ["C", "2i", 0.3554, 0.1194, 0.7575], ["C", "2i", 0.3925, 0.6364, 0.0597], ["C", "2i", 0.4156, 0.5566, 0.9931], ["C", "2i", 0.4486, 0.0703, 0.2618], ["C", "2i", 0.4526, 0.989, 0.1978], ["H", "2i", 0.0268, 0.55, 0.2814], ["H", "2i", 0.0731, 0.8738, 0.4446], ["H", "2i", 0.0971, 0.7767, 0.3537], ["H", "2i", 0.1187, 0.6765, 0.6128], ["H", "2i", 0.1404, 0.5788, 0.5259], ["H", "2i", 0.1424, 0.8054, 0.0678], ["H", "2i", 0.2295, 0.249, 0.2676], ["H", "2i", 0.3107, 0.5336, 0.369], ["H", "2i", 0.3098, 0.4407, 0.2778], ["H", "2i", 0.3352, 0.3399, 0.5436], ["H", "2i", 0.3646, 0.2423, 0.4552], ["H", "2i", 0.5149, 0.6236, 0.1319], ["O", "2i", 0.2715, 0.9335, 0.5822], ["O", "2i", 0.2984, 0.2129, 0.7875], ["N", "2i", 0.2403, 0.0945, 0.6665], ["S", "2i", 0.1968, 0.6092, 0.8829], ["S", "2i", 0.2355, 0.0415, 0.0906]], "relaxed_in": "r²SCAN+rVV10", "starting_structure": "a measured one from the Crystallography Open Database"}, "values": {"electron_mass_mₑ": 2.9, "electron_masses_by_direction_mₑ": {"at 35° from a": 1.4, "at 19° from [11−1]": 4.8, "at 12° from [111]": 8.7}, "electron_density_of_states_mass_mₑ": 3.1, "effective_density_of_conduction_states_at_300_K_per_cm3": 1.4e+20, "conduction_bottom_at": "zone-boundary point k = (0, 0.5, 0.5)", "distance_to_the_next_conduction_band_eV": 0.1, "hole_mass_mₑ": 15, "hole_masses_by_direction_mₑ": {"at 3° from a": 5.6, "at 15° from the normal to the ac plane": "over 50", "at 16° from c": "over 50"}, "hole_density_of_states_mass_mₑ": 10, "effective_density_of_valence_states_at_300_K_per_cm3": 8.3e+20, "valence_top_at": "zone-boundary point k = (0.5, 0, 0.5)", "distance_to_the_next_valence_band_eV": 0.87}, "ground_state": {"method": "r²SCAN+rVV10", "program": "dft", "energy_above_hull_meV_per_atom": 189, "magnetic_order": "none"}, "notes_on_the_results": {"notes": ["Holes, whose edge lies at the zone-boundary point k = (0.5, 0, 0.5): 5.62 mₑ at 3° from a, 82 at 15° from the normal to the ac plane and 250 at 16° from c, with a harmonic mean of 15.5. Their density-of-states mass, with all bands and valleys, is 10.3 mₑ. At the edge's own wavevector, the next band lies 0.90 eV lower. Among the states within 0.1 eV of the edge, that vertical distance falls to about 0.87 eV.", "The remaining notes are on the crystal's structure and ground state.", "Its volume ends 8% smaller than in the measured structure from which it began. The calculation leaves out thermal and zero-point expansion.", "In our tests on crystals of molecules, so narrow a gap in r²SCAN+rVV10 was typically 25 to 40% narrower than HSE06's, which may itself be too narrow."], "on_the_method": {"known_error": "We have no test on crystals of molecules or on bands as narrow as its holes', whose masses depend strongly on the functional, and whose real carriers often hop as small polarons."}}, "run_times": {"this_property": ["r²SCAN+rVV10 single point with band energies, 6 runs (62 atoms, 16 k-points): from 12 s (bands at 1 k-point) to 1.8 min (bands at 320 k-points) on 16 vCPUs, summing to 5.5 min.", "BoltzTraP2, band interpolation and Boltzmann transport (62 atoms, 3 bands, 569 irreducible k-points): 4 s on 4 vCPUs (AMD EPYC).", "Together these used 88 vCPU-minutes."]}}